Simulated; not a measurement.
{"formula": "CrNbS5", "space_group": "P2_1/m", "property": "magnetic moments under pressure", "method": {"name": "r²SCAN+rVV10, from cells of slightly less and more volume with the shape and atoms relaxed, at 0 K", "program": "dft", "known_error": "In our tests of r²SCAN on three strongly magnetic metals, the net moment's fall with pressure was within 12% of the measured one in two of them, but three times too small in YFe₂, and in 29 crystals whose d ln m/d ln V was 1 or more, another meta-GGA found no magnetic order in half, and typically differed by a factor of two in the rest."}, "notes": ["Its molecules, chains or layers are only weakly bound to one another, so the modulus, and any slope per GPa, is rough.", "The remaining notes are on the crystal's structure and ground state.", "Without a U, r²SCAN+rVV10 can turn an insulating sulfide or selenide with moments into a metal, as r²SCAN did GaV₄S₈ in our tests, though most such metals had no gap in HSE06 either.", "r²SCAN+rVV10 can give a metal moments that are too large, or that the real one lacks, and can choose the wrong order."], "caution": "The crystal's structure or ground state is in some doubt; see the notes after the results.", "structure": {"cell": {"a": 8.683, "b": 3.394, "c": 9.926, "beta": 116.26}, "sites": [["Cr", "2e", 0.0752, 0.25, 0.3981], ["Nb", "2e", 0.7699, 0.25, 0.86], ["S", "2e", 0.0153, 0.25, 0.1344], ["S", "2e", 0.1365, 0.25, 0.6499], ["S", "2e", 0.3421, 0.25, 0.0162], ["S", "2e", 0.4699, 0.25, 0.2478], ["S", "2e", 0.7242, 0.25, 0.5868]], "relaxed_in": "r²SCAN+rVV10", "starting_structure": "a calculated one from the Alexandria database"}, "values": {"log_moment_slope_with_log_volume": 0.21, "hydrostatic_bulk_modulus_GPa": 37.9}, "ground_state": {"method": "r²SCAN+rVV10", "program": "dft", "energy_above_hull_meV_per_atom": 4, "magnetic_order": "ferromagnetic", "kind_of_order_is_decided_in_this_method": false}, "notes_on_the_results": {"notes": ["With 2% less and more volume (steps of 0.02 in ln V), and the shape and atoms relaxed, in the same magnetic order, the pressure changes by +0.84 and −0.67 GPa, which is a bulk modulus of 37.9 GPa. Each 1% of volume changes a by 0.53%, b by 0.13% and c by 0.19%, and the angles too.", "The integral of the spin density's size, which is 0.49 μB per atom, changes by −0.44% when squeezed and by +0.38% when stretched, so d ln m/d ln V is 0.21. The net moment changes by +0.001 and −0.002 μB per formula unit.", "The remaining notes are on the crystal's structure and ground state.", "The magnetic order is undecided, since the lowest states are too close to rank with confidence."]}, "run_times": {"this_property": ["r²SCAN+rVV10 relaxation in a fixed cell, 7 runs (14 atoms, 320 k-points, spin-polarised): from 37 s (3 steps) to 61 s (5 steps) on 16 vCPUs (AMD EPYC), summing to 5.5 min."]}}